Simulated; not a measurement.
{"material": "amorphous SiO₂/largely crystalline HfO₂ with an oxide layer of 50% In and 50% Sn", "family": "dipole layers between amorphous silica and largely crystalline hafnia", "design": {"dopant": "Sn", "codopant": "In", "share": 50}, "added_cations_1e14_per_cm2": {"In": 3.63, "Sn": 3.63}, "method": "Learned potentials made this structure. NEP89 quenched the two films, and PET-MAD relaxed them, and then, with every mass set to 25 u, melted the middle of the stack at 5000 K, held it at 3200 K for 4.5 ps, cooled it to 1400 K in 9 ps and then to 100 K, and relaxed it. r²SCAN at 500 eV (PAW, Γ point, dipole correction) then relaxed it for up to 12 steps, towards 0.12 eV/Å. Atoms tagged 0 stayed where the potentials put them, and those tagged 2 moved as one body. The undoped stacks' and crystalline oxides' values were calculated beforehand in the DFT code, with the same PAW files. A threshold shift is the vacuum step of a blank, which is the same stack with a layer of HfO₂, less this stack's.", "check_against_measurements": "This method missed its check: for six elements, differences between mean shifts were 0.32 V off, where 0.25 was allowed and predicting no change gives 0.44. That supports a large change's direction, and not its size. The other quantities are unchecked. No measured shift was compared for In. No measured shift was compared for Sn.", "limits": "There is no silicon channel, gate metal or fixed charge, and the layer was put at the interface by hand. The potentials have no explicit long-range electrostatics. PET-MAD's energies favour large dipoles more than r²SCAN's do, so it probably exaggerates differences between layers. The slab's free faces can set its gap. The melt's height is fixed by an assumed volume for each oxide, which the added thickness mostly repeats.", "note": "This is one small glass. Its step scatters from glass to glass by 0.6 to 1.2 V, depending on the layer, so only the mean of many is a prediction. A state's shares are as the DFT code divides it among the atoms, and another division would give other shares.", "zero_of_the_shifts": "The blank only adds HfO₂ to HfO₂, which should shift nothing, yet its vacuum step lies 0.26 ± 0.05 V from that of the stack with no layer, for an unknown cause. So the zero of these shifts is unsure by about that much, and those from the blank were mostly more negative than the measured ones. This layer's mean shift is negative from the blank and positive from the stack with no layer, so the calculation doesn't show which way it moves a threshold.", "threshold_shift_of_all_cells_V": {"mean": -0.106, "standard_error": 0.069, "cells": 125, "mean_from_the_stack_with_no_layer": 0.149}, "r2SCAN": {"vacuum_step_hafnia_less_silica_eV": 0.504, "slab_gap_eV": 1.387, "highest_filled_state_shares": {"Si": 0.0, "O": 0.95, "Hf": 0.05, "In": 0.0, "Sn": 0.0}, "lowest_empty_state_shares": {"Si": 0.02, "O": 0.59, "Hf": 0.02, "In": 0.09, "Sn": 0.28}, "threshold_shift_V": -1.897, "largest_force_left_eV_per_angstrom": 0.091, "dopants": {"In": {"effective_coordination_number": 5.32, "oxygen_bond_angstrom": 2.183, "share_of_its_oxygens_on_Si": 0.0, "share_of_its_oxygens_on_Hf": 0.8}, "Sn": {"effective_coordination_number": 4.68, "oxygen_bond_angstrom": 2.025, "share_of_its_oxygens_on_Si": 0.14, "share_of_its_oxygens_on_Hf": 0.57}}, "Si_O_Si_bridges": 47, "oxygens_on_one_Si": 2, "O_O_bonds": 0}, "structure_from_the_learned_potentials": {"cell_angstrom": [10.5, 10.5, 29.0], "elements": "Si O O O O O O O O O Si Si O Si O O O O O Si O O Si Si Si O O Si O O O O O Si Si Si Si O O O Si O Si O O Si O Si O O O O O O O Si Si O O Si O Si Si O O Si O O O O O Si Hf Hf O Hf Hf O O O Hf O Hf O O O O O O O O O O O Hf Hf O O O O O O O O O O O Hf O O O Hf O Hf Hf O Hf O O Hf O Hf Hf O O Hf O O Hf O O Hf Hf O Hf O O O Hf O Hf O O Hf O In O O O O In Sn O O O Sn O Sn In O In Sn O O O O", "tags": "0100100000001111101000011001101000111101010101101010101100100110000111101112121222122222222111221122211212211212121112121222111221112121111212211111111111111111111111", "positions_angstrom": [[1.001, 0.464, 6.159], [0.727, 9.253, 9.932], [0.733, 9.462, 5.533], [10.414, 1.648, 5.818], [0.274, 10.19, 12.325], [9.079, 9.995, 8.497], [3.467, 5.588, 7.372], [7.79, 6.24, 5.171], [2.524, 7.428, 5.546], [0.857, 7.606, 7.484], [3.625, 1.691, 6.623], [9.263, 5.832, 5.754], [8.467, 1.254, 12.18], [4.137, 9.362, 11.456], [4.505, 4.963, 11.819], [7.646, 3.941, 12.152], [7.335, 6.552, 11.571], [1.061, 4.887, 7.721], [0.2, 2.358, 12.701], [0.24, 6.236, 8.114], [2.949, 3.075, 7.11], [9.174, 3.035, 7.851], [0.988, 7.881, 5.882], [8.165, 5.199, 11.235], [3.124, 4.321, 11.183], [4.939, 6.402, 5.223], [7.831, 2.153, 5.793], [10.099, 1.116, 11.859], [0.325, 6.332, 9.705], [4.55, 7.909, 7.303], [4.774, 1.72, 10.032], [6.599, 3.22, 7.851], [0.977, 0.293, 7.765], [2.572, 4.368, 7.984], [7.439, 2.39, 11.651], [0.047, 10.459, 9.075], [0.516, 6.084, 11.285], [7.41, 8.958, 10.347], [10.41, 6.859, 5.162], [5.319, 8.331, 11.907], [3.802, 6.824, 6.338], [7.636, 2.343, 10.052], [9.294, 2.764, 6.227], [8.075, 4.794, 9.655], [5.089, 1.95, 5.955], [6.449, 7.737, 10.885], [2.973, 4.197, 9.568], [7.906, 3.385, 8.828], [5.508, 2.867, 14.941], [3.947, 0.714, 7.856], [4.199, 0.294, 12.232], [9.305, 6.053, 7.378], [10.352, 1.155, 10.217], [6.349, 5.993, 7.333], [1.814, 5.168, 11.668], [4.484, 1.744, 11.607], [7.565, 9.588, 8.827], [6.233, 4.165, 5.396], [2.644, 8.848, 11.705], [6.339, 5.727, 5.726], [6.504, 0.295, 8.601], [4.948, 0.447, 9.048], [1.037, 8.993, 11.51], [2.498, 0.951, 5.711], [7.126, 8.416, 7.808], [6.422, 2.822, 6.264], [9.533, 4.225, 5.502], [9.68, 5.329, 11.758], [5.691, 7.092, 9.612], [1.645, 8.313, 15.176], [4.433, 9.65, 9.876], [5.906, 7.376, 8.038], [5.249, 1.068, 17.396], [1.914, 8.444, 19.661], [4.108, 2.834, 17.865], [8.779, 7.064, 23.41], [5.26, 8.995, 19.675], [1.776, 8.319, 21.825], [3.366, 6.918, 16.818], [1.779, 0.344, 22.02], [3.528, 9.731, 22.309], [5.278, 8.319, 21.827], [0.104, 8.946, 16.369], [0.031, 5.915, 23.833], [3.528, 3.108, 23.78], [8.778, 5.592, 22.024], [0.028, 8.354, 23.782], [5.277, 3.068, 21.824], [7.024, 3.107, 23.78], [7.028, 8.357, 23.785], [3.53, 0.668, 23.834], [5.148, 8.386, 15.256], [1.654, 2.716, 15.359], [1.489, 6.464, 19.191], [3.529, 4.479, 22.309], [0.028, 9.729, 22.312], [0.01, 4.32, 20.134], [10.494, 5.105, 14.644], [0.029, 3.106, 23.778], [7.027, 0.667, 23.838], [1.779, 3.069, 21.824], [6.693, 7.477, 19.396], [9.105, 1.18, 19.207], [3.529, 5.917, 23.836], [3.275, 2.806, 11.878], [8.778, 8.319, 21.827], [5.28, 0.343, 22.02], [0.066, 5.224, 18.33], [3.423, 9.716, 20.226], [5.277, 5.593, 22.021], [3.81, 5.466, 14.696], [7.028, 9.73, 22.314], [3.864, 7.416, 19.435], [1.78, 7.064, 23.407], [5.302, 3.099, 19.614], [1.632, 9.073, 17.78], [8.661, 8.542, 19.623], [8.777, 0.343, 22.025], [6.837, 4.384, 20.017], [5.279, 1.814, 23.408], [5.168, 9.479, 17.707], [8.778, 1.815, 23.409], [5.278, 7.064, 23.41], [7.027, 5.918, 23.834], [1.954, 4.618, 17.424], [0.08, 2.328, 19.759], [7.118, 9.715, 20.233], [0.029, 0.667, 23.834], [1.78, 1.816, 23.407], [7.047, 0.512, 16.423], [7.033, 6.995, 16.694], [3.347, 5.68, 18.625], [7.027, 4.48, 22.309], [9.067, 6.553, 19.034], [0.029, 4.48, 22.308], [5.372, 1.111, 19.364], [6.578, 5.274, 14.732], [0.033, 9.199, 20.146], [7.188, 5.784, 18.597], [1.781, 5.594, 22.017], [8.863, 1.127, 17.278], [3.524, 8.358, 23.779], [8.778, 3.068, 21.825], [2.226, 2.373, 17.261], [10.365, 3.06, 17.847], [7.07, 8.994, 16.153], [0.518, 7.535, 11.99], [6.752, 2.653, 17.692], [5.308, 5.329, 17.707], [1.689, 1.589, 18.996], [1.795, 6.13, 15.555], [5.064, 4.305, 13.638], [8.928, 8.356, 15.176], [8.365, 4.846, 17.013], [10.4, 0.431, 16.266], [10.476, 3.088, 14.543], [8.734, 2.542, 15.394], [7.094, 3.584, 15.974], [8.872, 6.328, 15.544], [3.756, 4.355, 20.092], [3.327, 9.094, 16.355], [5.167, 6.486, 15.934], [8.828, 9.364, 17.737], [3.396, 0.714, 16.567], [0.08, 6.728, 16.79], [5.908, 2.241, 12.246]]}, "structure_after_r2SCAN": {"cell_angstrom": [10.5, 10.5, 29.0], "elements": "Si O O O O O O O O O Si Si O Si O O O O O Si O O Si Si Si O O Si O O O O O Si Si Si Si O O O Si O Si O O Si O Si O O O O O O O Si Si O O Si O Si Si O O Si O O O O O Si Hf Hf O Hf Hf O O O Hf O Hf O O O O O O O O O O O Hf Hf O O O O O O O O O O O Hf O O O Hf O Hf Hf O Hf O O Hf O Hf Hf O O Hf O O Hf O O Hf Hf O Hf O O O Hf O Hf O O Hf O In O O O O In Sn O O O Sn O Sn In O In Sn O O O O", "tags": "0100100000001111101000011001101000111101010101101010101100100110000111101112121222122222222111221122211212211212121112121222111221112121111212211111111111111111111111", "positions_angstrom": [[1.001, 0.464, 6.159], [0.71, 9.27, 9.917], [0.733, 9.462, 5.533], [10.414, 1.648, 5.818], [0.44, 10.338, 12.262], [9.079, 9.995, 8.497], [3.467, 5.588, 7.372], [7.79, 6.24, 5.171], [2.524, 7.428, 5.546], [0.857, 7.606, 7.484], [3.625, 1.691, 6.623], [9.263, 5.832, 5.754], [8.64, 1.377, 12.194], [4.134, 9.355, 11.429], [4.599, 4.995, 11.577], [7.528, 3.995, 12.076], [7.373, 6.588, 11.512], [1.061, 4.887, 7.721], [0.414, 2.568, 12.457], [0.24, 6.236, 8.114], [2.949, 3.075, 7.11], [9.174, 3.035, 7.851], [0.988, 7.881, 5.882], [8.171, 5.218, 11.182], [3.166, 4.328, 11.135], [4.939, 6.402, 5.223], [7.831, 2.153, 5.793], [10.255, 1.268, 11.797], [0.312, 6.358, 9.704], [4.55, 7.909, 7.303], [4.784, 1.732, 10.026], [6.599, 3.22, 7.851], [0.977, 0.293, 7.765], [2.572, 4.368, 7.984], [7.492, 2.384, 11.659], [0.043, 10.476, 9.068], [0.531, 6.113, 11.294], [7.409, 8.978, 10.344], [10.41, 6.859, 5.162], [5.306, 8.307, 11.869], [3.802, 6.824, 6.338], [7.681, 2.345, 10.051], [9.294, 2.764, 6.227], [8.079, 4.812, 9.609], [5.089, 1.95, 5.955], [6.449, 7.754, 10.859], [2.962, 4.153, 9.537], [7.906, 3.385, 8.828], [5.98, 3.398, 14.697], [3.947, 0.714, 7.856], [4.132, 0.292, 12.192], [9.305, 6.053, 7.378], [10.395, 1.214, 10.14], [6.349, 5.993, 7.333], [1.878, 5.234, 11.608], [4.528, 1.745, 11.616], [7.565, 9.588, 8.827], [6.233, 4.165, 5.396], [2.66, 8.769, 11.585], [6.339, 5.727, 5.726], [6.504, 0.295, 8.601], [4.954, 0.464, 9.051], [1.065, 9.039, 11.49], [2.498, 0.951, 5.711], [7.126, 8.416, 7.808], [6.422, 2.822, 6.264], [9.533, 4.225, 5.502], [9.686, 5.312, 11.716], [5.694, 7.087, 9.599], [2.16, 9.082, 14.465], [4.467, 9.652, 9.86], [5.906, 7.376, 8.038], [5.73, 1.884, 16.628], [2.39, 9.298, 18.96], [4.666, 3.671, 17.172], [9.244, 7.9, 22.689], [5.736, 9.938, 18.952], [2.241, 9.154, 21.105], [3.904, 7.77, 16.16], [2.244, 1.179, 21.3], [3.993, 10.566, 21.588], [5.743, 9.154, 21.107], [0.621, 9.811, 15.6], [0.497, 6.75, 23.113], [3.993, 3.943, 23.06], [9.244, 6.427, 21.303], [0.494, 9.19, 23.062], [5.742, 3.903, 21.103], [7.49, 3.942, 23.059], [7.493, 9.192, 23.064], [3.995, 1.503, 23.113], [5.684, 9.132, 14.53], [2.329, 3.573, 14.638], [2.005, 7.306, 18.499], [3.994, 5.315, 21.588], [0.494, 10.565, 21.591], [0.5, 5.143, 19.409], [10.942, 5.664, 14.163], [0.494, 3.942, 23.058], [7.493, 1.503, 23.118], [2.244, 3.905, 21.104], [7.177, 8.394, 18.615], [9.733, 2.016, 18.533], [3.994, 6.752, 23.116], [3.359, 2.849, 11.858], [9.243, 9.154, 21.107], [5.746, 1.178, 21.299], [0.588, 6.063, 17.654], [3.87, 10.576, 19.505], [5.742, 6.429, 21.3], [4.236, 6.175, 14.172], [7.493, 10.565, 21.593], [4.37, 8.297, 18.741], [2.245, 7.899, 22.687], [5.802, 3.86, 18.945], [2.076, 9.909, 17.052], [9.164, 9.4, 18.945], [9.243, 1.178, 21.304], [7.288, 5.237, 19.324], [5.744, 2.65, 22.687], [5.618, 10.285, 16.952], [9.243, 2.65, 22.688], [5.743, 7.9, 22.689], [7.492, 6.753, 23.113], [2.521, 5.49, 16.738], [0.716, 3.152, 19.076], [7.624, 10.591, 19.502], [0.494, 1.502, 23.114], [2.245, 2.652, 22.687], [7.539, 1.233, 15.763], [7.59, 7.745, 15.95], [3.878, 6.559, 17.981], [7.492, 5.316, 21.588], [9.588, 7.426, 18.369], [0.495, 5.315, 21.588], [5.794, 1.849, 18.623], [6.9, 5.831, 14.192], [0.524, 10.065, 19.436], [7.708, 6.665, 17.974], [2.246, 6.43, 21.297], [9.31, 1.854, 16.652], [3.99, 9.193, 23.059], [9.243, 3.904, 21.105], [2.79, 3.244, 16.609], [11.072, 3.882, 17.109], [7.581, 9.744, 15.407], [0.477, 7.592, 11.975], [7.338, 3.341, 17.181], [5.869, 6.11, 17.001], [2.33, 2.421, 18.34], [2.297, 6.866, 14.949], [5.329, 4.72, 13.399], [9.443, 9.121, 14.474], [8.922, 5.652, 16.479], [10.861, 1.35, 15.429], [10.962, 3.579, 14.207], [9.12, 3.302, 14.906], [7.581, 4.414, 15.554], [9.452, 7.075, 14.895], [4.261, 5.169, 19.372], [3.828, 9.894, 15.676], [5.673, 7.271, 15.274], [9.42, 10.211, 17.01], [3.862, 1.532, 15.858], [0.605, 7.585, 16.105], [6.009, 2.049, 12.228]]}, "run_times": ["melt and quench of 2 cells with the learned potential PET-MAD, 64 runs (166 atoms): 2,500 to 6,075 s each on 4 vCPUs (AMD EPYC, Intel Xeon).", "r²SCAN relaxation, 127 runs (166 atoms): 131 to 1,155 s each on 16 vCPUs (AMD EPYC, Intel Xeon).", "HSE06 single point, 4 runs (166 atoms): 437 to 1,219 s each on 16 vCPUs (AMD EPYC, Intel Xeon)."]}